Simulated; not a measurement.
{"formula": "BaAu2In2", "space_group": "C2/m", "property": "Mössbauer parameters", "of": {"nucleus": "197Au"}, "method": {"name": "r²SCAN", "program": "dft", "known_error": "Those of linear gold(I) were 11 to 38% too small, and those of square-planar gold(III) up to 1.9 mm/s off, most of all where the measured one is near zero."}, "notes": ["Spin–orbit coupling is left out, which can move the gradients at and beside Au and In. In our tests it moved some heavy elements' by next to nothing, and Bi's in Bi₂Se₃ by over half.", "The line was fitted to shifts from −1.47 to +2.45 mm/s, so one outside that range may be further off."], "structure": {"cell": {"a": 7.283, "b": 7.088, "c": 6.217, "beta": 122.77}, "sites": [["Ba", "2a", 0, 0, 0], ["Au", "4h", 0, 0.2067, 0.5], ["In", "4i", 0.3924, 0, 0.7155]], "relaxed_in": "r²SCAN", "starting_structure": "a calculated one from the Alexandria database"}, "values": {"sites": {"Au": {"isomer_shift_mm_per_s": null, "quadrupole_splitting_mm_per_s": 2.38, "Vzz_1e21_V_per_m2": 20.7, "asymmetry": 0.74, "Vzz_axis": "at 60° to its shortest bond (to In)"}}}, "ground_state": {"method": "r²SCAN", "program": "dft", "energy_above_hull_meV_per_atom": 39, "magnetic_order": "none"}, "notes_on_the_results": {"notes": ["The parameters are for atoms at rest. Velocities are for the γ ray of 77.3 keV. The splitting has the sign of eQVzz, for the ground level's tabulated quadrupole moment Q of +547 mb (Stone, IAEA, INDC(NDS)-0833, 2021).", "At Au the isomer shift comes out as +4.00 mm/s.", "By Löwdin's projections in the DFT code, Au's d orbitals hold 9.67 electrons, and dxy + dx²−y² − (dxz + dyz)/2 − dz² is −0.03, with z along the axis of Vzz. These counts move charge from anions to cations, so they compare only between sites with like neighbours, and to about 0.03 electron. A positive imbalance makes Vzz more positive, but uneven p orbitals, which aren't counted, often outweigh it.", "The isomer shift is against a source in Pt, from the density at the nucleus by a straight line that is fitted to the measured shifts of 12 sites. It misses those by nearly a fifth of their range, so the shift isn't given as a value.", "The remaining notes are on the crystal's structure and ground state.", "The crystal lies 39 meV per atom above another structure of this formula, a measured one (COD 4308151) in space group Pnma."]}, "run_times": {"this_property": ["r²SCAN single point with electric field gradients (5 atoms, 3,120 k-points): 62 s on 4 vCPUs (Intel Xeon).", "r²SCAN single point with electric field gradients on a coarser k-mesh as a check (5 atoms, 1,350 k-points): 49 s on 4 vCPUs (Intel Xeon).", "r²SCAN single point (5 atoms, 704 k-points): 51 s on 4 vCPUs (Intel Xeon).", "Together these used 11 vCPU-minutes."]}}